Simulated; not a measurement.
{"formula": "NaB(OH)4", "space_group": "P2_12_12_1", "property": "piezoelectric response", "method": {"name": "r²SCAN, from the Berry phases and stresses of strained cells, the Born charges and the vibrations at Γ, at 0 K", "program": "dft", "known_error": "In our tests of r²SCAN on three crystals like wurtzite, d₃₃ was 2 to 20% from the measured one, and a soft crystal's coefficients, or those whose electrons' and atoms' parts largely cancel, can be much further off."}, "notes": ["The H nuclei's zero-point motion is left out, and can change the response greatly where a hydrogen bond is short or a group of atoms turns easily.", "The coefficients are the independent ones of one domain, in Voigt's notation, with x along a and y in the plane of a and b. e is for a held strain, and d for a free crystal. Both change sign in the inverted crystal.", "The remaining notes are on the crystal's structure and ground state.", "The gap in r²SCAN is typically 20 to 30% too narrow, by our tests."], "values": {"largest_longitudinal_e_C_per_m2": 0.35, "largest_longitudinal_d_pC_per_N": 9.3, "largest_shear_d_pC_per_N": 28.9, "size_of_hydrostatic_d_pC_per_N": 0.0, "largest_longitudinal_g_mV_m_per_N": 172, "largest_thickness_coupling_k2_percent": 3.9, "largest_shear_thickness_coupling_k2_percent": 11.8, "largest_clamped_film_e31f_C_per_m2": 0.55, "largest_harvesting_figure_GPa": 4.9, "e_C_per_m2": {"e14": 0.23, "e25": 0.54, "e36": 0.14}, "d_pC_per_N": {"d14": 9.0, "d25": 28.9, "d36": 10.4}, "elastic_constants_GPa": {"C11": 48.2, "C12": 24.0, "C13": 26.0, "C22": 57.5, "C23": 30.6, "C33": 91.6, "C44": 25.1, "C55": 18.6, "C66": 13.6}}, "structure": {"cell": {"a": 5.328, "b": 6.484, "c": 9.432}, "sites": [["Na", "4a", 0.0433, 0.2206, 0.2286], ["H", "4a", 0.0053, 0.7311, 0.7836], ["H", "4a", 0.1578, 0.2174, 0.9377], ["H", "4a", 0.1799, 0.8985, 1.0018], ["H", "4a", 0.2166, 0.445, 0.5932], ["B", "4a", 0.0234, 0.5092, 0.9399], ["O", "4a", 0.1025, 0.7009, 0.8699], ["O", "4a", 0.1089, 0.5157, 0.0893], ["O", "4a", 0.1341, 0.3279, 0.8681], ["O", "4a", 0.2467, 0.0108, 0.0599]], "relaxed_in": "r²SCAN", "starting_structure": "a calculated one from the Open Quantum Materials Database"}, "ground_state": {"method": "r²SCAN", "program": "dft", "energy_above_hull_meV_per_atom": 0, "magnetic_order": "none"}, "notes_on_the_results": {"notes": ["The longitudinal e is largest in size along (x, y, z) = (0.58, 0.58, 0.58), at +0.35 C/m². Of that, −0.01 comes from the electrons with the atoms held, and +0.36 from the atoms' shifts.", "A plate's most nearly longitudinal thickness vibration has a coupling k² of up to 3.9%, with the plate's normal along (x, y, z) = (0.68, 0.56, 0.47). Along it, the static permittivity with the cell held is 5.5, and the stiffness against stretching is 60 GPa. A shear thickness vibration's k² is up to 11.8%, with the normal along (x, y, z) = (0.77, 0.63, 0.00). Its motion is along (x, y, z) = (0.00, 0.00, 1.00), with an e of 0.37 C/m² in size and a stiffness at zero field of 21.2 GPa. The static permittivity along that normal is 5.6.", "In a film that its substrate holds in the plane, the transverse coefficient e₃₁,f, which is the charge on its faces for a stretch in the plane, is up to 0.55 C/m² in size, with the film's normal along (x, y, z) = (0.37, 0.87, 0.31). With that normal, e₃₁,f is −0.55 C/m² for a stretch along (x, y, z) = (−0.67, 0.02, 0.74), against +0.21 for one across that. Of the −0.55, 0.00 comes from the electrons with the atoms held, and −0.55 from the atoms' shifts, to which the vibration at 82 cm⁻¹ (47% O and 46% Na, by kinetic energy) gives −0.34. The harvesting figure e₃₁,f²/ε is up to 4.9 GPa, with the normal along (x, y, z) = (0.51, 0.75, 0.42), where e₃₁,f is 0.53 C/m² in size and the film's relative permittivity is 6.6.", "In size, the largest longitudinal d is 9.3 pC/N, along (x, y, z) = (0.58, 0.58, 0.58). The largest voltage coefficient g of a plate with electrodes on its faces, which is d over the free crystal's permittivity, both along its normal, is 172 mV m/N, along (x, y, z) = (0.63, 0.50, 0.60). The largest shear coefficient of any cut is 28.9 pC/N in size, with the field along b, and the shear in the plane normal to the field. The crystal isn't polar, so an equal pressure on all sides gives no polarisation."]}, "run_times": {"this_property": ["r²SCAN DFPT Γ-point phonons, permittivity and Born charges with their ground state (40 atoms, 36 k-points, further k-points of its own for the field's response): 2.0 min on 16 vCPUs (Intel Xeon).", "r²SCAN single point with Berry-phase polarisation (40 atoms, 60 k-points): 34 s on 4 vCPUs (Intel Xeon).", "r²SCAN single point with Berry-phase polarisation, 6 runs (40 atoms, 60 k-points): 11 to 12 s each on 16 vCPUs (Intel Xeon), summing to 70 s.", "Together these used 53 vCPU-minutes."]}}